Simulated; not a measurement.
{"series": "recombinative desorption, as the site changes (reaction: Cl* + H* → HCl(g); crystal: Si; face: (001)-2×1; cover of the other sites: none; site's atoms: Ge and Ge)", "what_changes": "the site", "about": "These values are gathered from the members' own records, and the series may have further members that aren't given here. A pair of members is compared in the methods that have both. The methods disagree on it if two put it in opposite orders, each by more than any stated margin, and it's otherwise too close to tell if one is within that margin. Signs are counted likewise. A percentage is null where the mean size is within the margin. Agreement between methods doesn't show that they're right.", "quantities": [{"quantity": "the barrier from the lowest earlier minimum on the surface to the saddle, in eV", "methods_and_checks": ["Plane-wave PAW DFT on slabs in the DFT code, with no zero-point terms. A learned potential proposed the structures, r²SCAN+rVV10 converged them, and any other method is a single point on those. This sort of step missed our check against measurements. Against 6 measured barriers to the desorption of H₂ from Si, Ge and diamond, and of HCl and HBr from Ge, with zero-point terms added and the lowest of our mechanisms for each, r²SCAN+rVV10 was off by 0.33 eV on average (15% of their mean size), and too high in 4. On the same structures the error was 0.34 eV (15%) in HSE06-D3(BJ), 0.43 eV (19%) in rev-vdW-DF2, 0.49 eV (21%) in RPBE. Of 8 differences over 0.3 eV between those cases, r²SCAN+rVV10 had the right sign in 8, and was off by 0.63 eV (39%) on average. Most of the references rest on desorption peaks with an assumed prefactor, and are uncertain by about 15%. The largest misses, on diamond, are each for one mechanism. RPBE has no dispersion term, so can put a state that dispersion binds, as it does a large adsorbed molecule, far too high. The methods' agreement is therefore also counted without it."], "members": [{"member": "at facing atoms of two dimer rows (Ge–Cl and Ge–H)", "note": "Its own record lists a doubt.", "r²SCAN+rVV10": 1.5, "HSE06-D3(BJ)": 1.47, "rev-vdW-DF2": 1.02, "RPBE": 1.12}, {"member": "at neighbouring atoms of two dimers in one row (Ge–Cl and Ge–H)", "note": "Its own record lists a doubt.", "r²SCAN+rVV10": 1.44, "HSE06-D3(BJ)": 1.37, "rev-vdW-DF2": 1.01, "RPBE": 1.06}, {"member": "at the two atoms of one dimer (Ge–Cl and Ge–H)", "r²SCAN+rVV10": 1.66, "HSE06-D3(BJ)": 1.66, "rev-vdW-DF2": 1.43, "RPBE": 1.45}], "agreement": {"margin": 0.03, "all methods but RPBE": {"on_each_member's_sign": {"agree": 3, "disagree": 0}, "on_each_pair's_order": {"agree": 2, "disagree": 0, "too_close_to_tell": 1}}, "all methods": {"on_each_member's_sign": {"agree": 3, "disagree": 0}, "on_each_pair's_order": {"agree": 2, "disagree": 0, "too_close_to_tell": 1}}, "HSE06-D3(BJ) against r²SCAN+rVV10": {"on_each_member's_sign": {"agree": 3, "disagree": 0}, "on_each_pair's_order": {"agree": 3, "disagree": 0}, "mean_difference": -0.0333, "mean_absolute_difference_as_percent_of_the_mean_size": 2.2, "mean_absolute_difference_in_changes_between_members_as_percent_of_their_mean_size": 31.8}, "rev-vdW-DF2 against r²SCAN+rVV10": {"on_each_member's_sign": {"agree": 3, "disagree": 0}, "on_each_pair's_order": {"agree": 2, "disagree": 0, "too_close_to_tell": 1}, "mean_difference": -0.38, "mean_absolute_difference_as_percent_of_the_mean_size": 24.8, "mean_absolute_difference_in_changes_between_members_as_percent_of_their_mean_size": 113.6}, "RPBE against r²SCAN+rVV10": {"on_each_member's_sign": {"agree": 3, "disagree": 0}, "on_each_pair's_order": {"agree": 3, "disagree": 0}, "mean_difference": -0.323, "mean_absolute_difference_as_percent_of_the_mean_size": 21.1, "mean_absolute_difference_in_changes_between_members_as_percent_of_their_mean_size": 77.3}}}, {"quantity": "the largest rise on the whole way from the reactants to the products, any desorption included, in eV", "methods_and_checks": ["Plane-wave PAW DFT on slabs in the DFT code, with no zero-point terms. A learned potential proposed the structures, r²SCAN+rVV10 converged them, and any other method is a single point on those. This sort of step missed our check against measurements. Against 6 measured barriers to the desorption of H₂ from Si, Ge and diamond, and of HCl and HBr from Ge, with zero-point terms added and the lowest of our mechanisms for each, r²SCAN+rVV10 was off by 0.33 eV on average (15% of their mean size), and too high in 4. On the same structures the error was 0.34 eV (15%) in HSE06-D3(BJ), 0.43 eV (19%) in rev-vdW-DF2, 0.49 eV (21%) in RPBE. Of 8 differences over 0.3 eV between those cases, r²SCAN+rVV10 had the right sign in 8, and was off by 0.63 eV (39%) on average. Most of the references rest on desorption peaks with an assumed prefactor, and are uncertain by about 15%. The largest misses, on diamond, are each for one mechanism. RPBE has no dispersion term, so can put a state that dispersion binds, as it does a large adsorbed molecule, far too high. The methods' agreement is therefore also counted without it."], "members": [{"member": "at facing atoms of two dimer rows (Ge–Cl and Ge–H)", "note": "Its own record lists a doubt.", "r²SCAN+rVV10": 1.81, "HSE06-D3(BJ)": 1.7, "rev-vdW-DF2": 1.3, "RPBE": 1.12}, {"member": "at neighbouring atoms of two dimers in one row (Ge–Cl and Ge–H)", "note": "Its own record lists a doubt.", "r²SCAN+rVV10": 1.86, "HSE06-D3(BJ)": 1.77, "rev-vdW-DF2": 1.36, "RPBE": 1.06}, {"member": "at the two atoms of one dimer (Ge–Cl and Ge–H)", "r²SCAN+rVV10": 1.98, "HSE06-D3(BJ)": 1.93, "rev-vdW-DF2": 1.66, "RPBE": 1.45}], "agreement": {"margin": 0.03, "all methods but RPBE": {"on_each_member's_sign": {"agree": 3, "disagree": 0}, "on_each_pair's_order": {"agree": 3, "disagree": 0}}, "all methods": {"on_each_member's_sign": {"agree": 3, "disagree": 0}, "on_each_pair's_order": {"agree": 2, "disagree": 1}}, "HSE06-D3(BJ) against r²SCAN+rVV10": {"on_each_member's_sign": {"agree": 3, "disagree": 0}, "on_each_pair's_order": {"agree": 3, "disagree": 0}, "mean_difference": -0.0833, "mean_absolute_difference_as_percent_of_the_mean_size": 4.4, "mean_absolute_difference_in_changes_between_members_as_percent_of_their_mean_size": 35.3}, "rev-vdW-DF2 against r²SCAN+rVV10": {"on_each_member's_sign": {"agree": 3, "disagree": 0}, "on_each_pair's_order": {"agree": 3, "disagree": 0}, "mean_difference": -0.443, "mean_absolute_difference_as_percent_of_the_mean_size": 23.5, "mean_absolute_difference_in_changes_between_members_as_percent_of_their_mean_size": 111.8}, "RPBE against r²SCAN+rVV10": {"on_each_member's_sign": {"agree": 3, "disagree": 0}, "on_each_pair's_order": {"agree": 2, "disagree": 1}, "mean_difference": -0.673, "mean_absolute_difference_as_percent_of_the_mean_size": 35.8, "mean_absolute_difference_in_changes_between_members_as_percent_of_their_mean_size": 158.8}}}, {"quantity": "the reaction energy, in eV", "methods_and_checks": ["Plane-wave PAW DFT on slabs in the DFT code, with no zero-point terms. A learned potential proposed the structures, r²SCAN+rVV10 converged them, and any other method is a single point on those. This sort of step missed our check against measurements. Against 6 measured barriers to the desorption of H₂ from Si, Ge and diamond, and of HCl and HBr from Ge, with zero-point terms added and the lowest of our mechanisms for each, r²SCAN+rVV10 was off by 0.33 eV on average (15% of their mean size), and too high in 4. On the same structures the error was 0.34 eV (15%) in HSE06-D3(BJ), 0.43 eV (19%) in rev-vdW-DF2, 0.49 eV (21%) in RPBE. Of 8 differences over 0.3 eV between those cases, r²SCAN+rVV10 had the right sign in 8, and was off by 0.63 eV (39%) on average. Most of the references rest on desorption peaks with an assumed prefactor, and are uncertain by about 15%. The largest misses, on diamond, are each for one mechanism. RPBE has no dispersion term, so can put a state that dispersion binds, as it does a large adsorbed molecule, far too high. The methods' agreement is therefore also counted without it."], "members": [{"member": "at facing atoms of two dimer rows (Ge–Cl and Ge–H)", "note": "Its own record lists a doubt.", "r²SCAN+rVV10": 1.81, "HSE06-D3(BJ)": 1.7, "rev-vdW-DF2": 1.3, "RPBE": 0.96}, {"member": "at neighbouring atoms of two dimers in one row (Ge–Cl and Ge–H)", "note": "Its own record lists a doubt.", "r²SCAN+rVV10": 1.86, "HSE06-D3(BJ)": 1.77, "rev-vdW-DF2": 1.36, "RPBE": 1.03}, {"member": "at the two atoms of one dimer (Ge–Cl and Ge–H)", "r²SCAN+rVV10": 1.98, "HSE06-D3(BJ)": 1.93, "rev-vdW-DF2": 1.66, "RPBE": 1.32}], "agreement": {"margin": 0.03, "all methods but RPBE": {"on_each_member's_sign": {"agree": 3, "disagree": 0}, "on_each_pair's_order": {"agree": 3, "disagree": 0}}, "all methods": {"on_each_member's_sign": {"agree": 3, "disagree": 0}, "on_each_pair's_order": {"agree": 3, "disagree": 0}}, "HSE06-D3(BJ) against r²SCAN+rVV10": {"on_each_member's_sign": {"agree": 3, "disagree": 0}, "on_each_pair's_order": {"agree": 3, "disagree": 0}, "mean_difference": -0.0833, "mean_absolute_difference_as_percent_of_the_mean_size": 4.4, "mean_absolute_difference_in_changes_between_members_as_percent_of_their_mean_size": 35.3}, "rev-vdW-DF2 against r²SCAN+rVV10": {"on_each_member's_sign": {"agree": 3, "disagree": 0}, "on_each_pair's_order": {"agree": 3, "disagree": 0}, "mean_difference": -0.443, "mean_absolute_difference_as_percent_of_the_mean_size": 23.5, "mean_absolute_difference_in_changes_between_members_as_percent_of_their_mean_size": 111.8}, "RPBE against r²SCAN+rVV10": {"on_each_member's_sign": {"agree": 3, "disagree": 0}, "on_each_pair's_order": {"agree": 3, "disagree": 0}, "mean_difference": -0.78, "mean_absolute_difference_as_percent_of_the_mean_size": 41.4, "mean_absolute_difference_in_changes_between_members_as_percent_of_their_mean_size": 111.8}}}]}